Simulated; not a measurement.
{"formula": "BaGeO3", "space_group": "C2/c", "property": "point defect", "of": {"defect": "Sb on Ge's site", "site": ["Ge", "8f", 0.1243, 0.4577, 0.2468]}, "method": {"name": "r²SCAN supercell at one k-point, searched from several starting structures in PBEsol, relaxed in VASP, given its energies by single points in our DFT code, corrected for its size, and set against HSE06's band edges", "program": "VASP 6.6.1 for the supercells' structures, with our DFT code for their energies, our DFT code for the band edges and the permittivity, and pydefect 0.10.1 for the correction", "known_error": "Twenty donors' levels were 0.15 eV from measured ones on average, but the seven deeper than 0.1 eV were 0.4 off and the worst 1.4; formation energies were 0.5 eV off for Schottky and Frenkel pairs, nearly all in halides, and a like calculation of neutral oxygen vacancies was 0.8 eV off. All those tests but the oxygen vacancies' had VASP's energies for the supercells, and not our DFT code's. The cells weren't relaxed again in our DFT code, which would usually change the energies only slightly. A capture's relaxation and emission peak are more sensitive to that."}, "notes": ["The remaining notes are on the crystal's structure and ground state.", "The gap in r²SCAN is typically 20 to 30% too narrow, by our tests."], "caution": "Some of these results are doubtful; see the notes after them.", "structure": {"cell": {"a": 13.221, "b": 7.651, "c": 11.681, "beta": 111.69}, "sites": [["Ba", "4c", 0.25, 0.25, 0], ["Ba", "8f", 0.0869, 0.2404, 0.4993], ["Ge", "4e", 0, 0.8319, 0.25], ["Ge", "8f", 0.1243, 0.4577, 0.2468], ["O", "4e", 0, 0.3635, 0.25], ["O", "8f", 0.0479, 0.069, 0.8919], ["O", "8f", 0.1093, 0.3078, 0.7484], ["O", "8f", 0.1253, 0.409, 0.1037], ["O", "8f", 0.2212, 0.4085, 0.3885]], "relaxed_in": "r²SCAN", "starting_structure": "a calculated one from the Alexandria database"}, "values": {"host_band_gap_eV": 5.42, "stable_charges": [1, 0, -1], "transition_levels": [{"charges": "+1/0", "above_valence_band_eV": 3.05, "below_conduction_band_eV": 2.36}, {"charges": "0/-1", "above_valence_band_eV": 3.41, "below_conduction_band_eV": 2.01}], "formation_energy_with_fermi_level_at_valence_band_top_eV": {"+1": -1.55, "0": 1.5, "-1": 4.91}, "formation_energy_with_fermi_level_in_mid_gap_eV": 1.16, "growth_for_these_energies": {"favours_the_defect": "most", "chemical_potentials_from_elements_at_0_K_eV": {"Sb": -0.2, "Ge": -1.29}, "in_equilibrium_with": ["solid Ba₂GeO₄ from the Materials Project", "solid Ba₂Sb₂O₅ from the Materials Project", "solid BaSb₂O₆ from the Materials Project"]}, "unpaired_electrons": {"+1": 0, "0": 1, "-1": 0}, "capture_of_a_carrier": {"charge_before": 0, "captures": "hole", "zero_phonon_line_eV": 3.05, "relaxation_energy_eV": 1.7, "mean_phonon_energy_meV": 47, "huang_rhys_factor": 36.6, "classical_barrier_to_nonradiative_capture_eV": 0.27, "emission_peak_if_radiative_eV": 1.35, "emission_width_at_300_K_eV": 0.78}}, "ground_state": {"method": "r²SCAN", "program": "our DFT code", "energy_above_hull_meV_per_atom": 0, "magnetic_order": "none"}, "notes_on_the_results": {"notes": ["Charges from +1 to −1 were calculated, in a supercell of 90 atoms whose images lie 11.7 Å apart. There, at one mean-value k-point, away from Γ, VASP relaxed 13 defect structures with PBEsol, and then, with r²SCAN, the best at each charge that the defect held. A relaxation stops, often at its first step in the second functional, once it is predicted to gain under 4 meV more in the first or 8 meV in the second, and that gain is counted. One that runs out of steps may have up to 50 meV left. The size correction (after Kumagai and Oba) uses a static permittivity of 7.2 to 8.8 by axis. Of two sites it is on the one that is lowest at a charge of +1, by 0.05 eV in PBEsol. Its other charges were started only there, and on another site its levels may differ.", "Aligned by the mean electrostatic potential, HSE06's valence-band top lies 0.79 eV below r²SCAN's, and its conduction-band bottom 0.38 eV above r²SCAN's, whose gap is 4.25 eV with the supercell's settings. Unless it is said below, a deep level stays put while those edges move, so its depth changes by that edge's shift.", "The formation energies and levels are from single points in our DFT code with r²SCAN, at the same k-point, on the structures that VASP relaxed: the perfect cell's and the defect's at charges of +1, 0 and −1. The elements' energies are our DFT code's too, as the chemical potentials are. The structures, the spins, the orbitals that decide which states count and the relaxation that follows a capture are VASP's. So are r²SCAN's own gap and band edges above, and the energy by which the perfect crystal traps a carrier, which therefore compares only roughly with the energies here.", "At a charge of +1, it has 4 O at 1.85 to 1.91 Å, where Ge had 4 O at 1.72 to 1.81 Å. At a charge of 0, with one unpaired electron and 93% of the atoms' spin on two O and one Sb, it has 4 O at 1.96 to 1.99 Å, where Ge had 4 O at 1.72 to 1.81 Å, and lies 0.4 Å off the site. At a charge of −1, it has 3 O at 1.92 to 2.03 Å, where Ge had 4 O at 1.72 to 1.81 Å (of which 1 O is now 3.55 Å away), and lies 1.4 Å off the site.", "At a charge of 0 the defect can capture a hole from the valence-band top, which frees 3.05 eV. The atoms then move, by 5.0 amu^½ Å in mass-weighted distance, and give 1.70 eV to phonons, so the emission peaks at 1.35 eV. Of that relaxation, 0.34 eV is the correction for the cell's size, mostly for the ions' polarisation beyond it. The motion and its forces are only those within the cell. By the forces that set off that motion, the phonons' mean energy is 47 meV, and so the Huang–Rhys factor is 37. That makes the band 0.66 eV wide at half its height in the cold, and 0.78 eV at 300 K. The two states' parabolas cross 0.27 eV up, which is the classical barrier to capture without light. Any error in HSE06's gap passes into these energies. Stiff modes rule the phonons' mean energy, so the Huang–Rhys factor is a lower bound. The hole is taken from its band's edge, though by this method it first traps itself in this crystal, by 0.85 eV, which would lower the zero-phonon line by as much. In our tests in GaN, this method's emission peaks were 0.15 to 0.9 eV too low.", "O₂ is taken as no richer than at 1000 K and 1 bar, and all else is at 0 K. With the Fermi level less than 1.55 eV above the valence-band top, or less than 0.51 eV below the conduction-band bottom, its energy is below zero, so it would form until it had pushed the Fermi level back.", "Only the nearest neighbours are listed, so longer bonds may be left out. HSE06 often makes so wide a gap too narrow, by a few tenths of an eV or, in the widest, by over 2 eV, so levels may lie further from one edge or both than is given, and one just inside the true gap may be missed. The edges' error also passes into the formation energies of charged states, and of those with a shallow or localised carrier."]}, "run_times": {"this_property": ["Our DFT code, r²SCAN single point (30 atoms, 18 k-points): 13 s on 4 vCPUs (AMD EPYC).", "Our DFT code, HSE06 single point with band energies (30 atoms, 15 k-points, bands at 1 k-point): 3.1 min on 16 vCPUs (AMD EPYC).", "Our DFT code, r²SCAN single point with band energies (30 atoms, 42 k-points, bands at 4 k-points): 9 s on 16 vCPUs (AMD EPYC).", "Our DFT code, r²SCAN DFPT Γ-point phonons, permittivity and Born charges with their ground state (30 atoms, 18 k-points, further k-points of its own for the field's response): 1.8 min on 16 vCPUs (AMD EPYC).", "pydefect, finite-size charge corrections, 14 runs: 2 to 3 s each on 4 vCPUs (AMD EPYC), summing to 35 s.", "Our DFT code, r²SCAN single point, 4 runs (90 atoms, 1 k-point): from 53 s to 1.8 min (both of those: charged cell) on 4 vCPUs (Intel Xeon), summing to 5.2 min.", "Its runs, timed or not, include those on the perfect crystal, and any on an element, but not those behind its hull of competing phases."]}}